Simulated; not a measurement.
{"formula": "InAlN2", "space_group": "I-42d", "property": "point defect", "of": {"defect": "Ni on In's site"}, "method": {"name": "HSE06 supercell at one k-point, with the atoms held where r²SCAN left them after a search in PBEsol, and corrected for its size", "program": "VASP 6.6.1, with our DFT code for the band gap and the permittivities, and pydefect 0.10.1 for the correction", "known_error": "Twelve levels of V to Ni in five semiconductors, none an oxide or halide, lay 0.2 eV too near the valence band on average and up to 0.75."}, "notes": ["Charges from +3 to −3 were calculated, in a supercell of 80 atoms whose images lie 10.3 Å apart. There, at one mean-value k-point, away from Γ, VASP relaxed 32 defect structures with PBEsol, and then, with r²SCAN, the best at each charge that the defect held. A relaxation stops, often at its first step in the second functional, once it is predicted to gain under 4 meV more in the first or 8 meV in the second, and that gain is counted. One that runs out of steps may have up to 50 meV left. The size correction (after Kumagai and Oba) uses a static permittivity of 10.1 to 10.4 by axis.", "Where Ni has a partly filled d or f shell, its levels are less sure, since its structures and spins are r²SCAN's, and a hybrid too can misplace such a shell.", "Only the nearest neighbours are listed, so longer bonds may be left out.", "The remaining notes are on the crystal's structure and ground state.", "The gap in r²SCAN is typically 20 to 30% too narrow, by our tests."], "caution": "Some of these results are doubtful; see the notes after them.", "values": {"host_band_gap_eV": 2.54, "stable_charges": [0, -1], "transition_levels": [{"charges": "0/-1", "above_valence_band_eV": 1.56, "below_conduction_band_eV": 0.98}]}, "structure": {"cell": {"a": 4.707, "c": 9.184}, "sites": [["In", "4a", 0, 0, 0], ["Al", "4b", 0, 0, 0.5], ["N", "8d", 0.2985, 0.25, 0.125]], "relaxed_in": "r²SCAN", "starting_structure": "a calculated one from the Alexandria database"}, "ground_state": {"method": "r²SCAN", "program": "our DFT code", "energy_above_hull_meV_per_atom": 35, "magnetic_order": "none"}, "notes_on_the_results": {"notes": ["VASP then ran HSE06 on five of the defect's structures and on the perfect cell, with the atoms held. Those are the states that were stable in r²SCAN or might become so, and the hybrid hasn't tested any other charge. The valence-band top is the perfect cell's highest level, moved by r²SCAN's step from its k-point to the true top, and the gap of 2.5 eV is HSE06's by our DFT code.", "As the Fermi level rises through the gap, the defect's charge goes from 0 to −1. (0/−1) lies 1.56 eV above the valence-band top and 0.98 eV below the conduction-band bottom. No positive state was found to be stable in the gap (though the crossing (+1/0) lies only 0.03 eV inside the valence band).", "Counting from the valence-band top, the study from r²SCAN's energies, in the same gap, has (+2/+1) at 0.02 eV; (+1/0) at 0.53 eV; (0/−1) at 2.03 eV.", "At a charge of −1, with two unpaired electrons and 90% of the atoms' spin on one Ni, it has 4 N at 2.07 Å, where In had 4 N at 2.16 Å. At a charge of 0, with three unpaired electrons and 71% of the atoms' spin on one Ni, it has 4 N at 2.00 Å, where In had 4 N at 2.16 Å.", "HSE06 often makes so wide a gap too narrow, by a few tenths of an eV or, in the widest, by over 2 eV, so levels may lie further from one edge or both than is given, and one just inside the true gap may be missed.", "The remaining notes are on the crystal's structure and ground state.", "Another structure of this formula, one from the Materials Project in space group Pna2_1, lies 22 meV per atom below the crystal."]}, "run_times": {"this_property": ["Our DFT code, r²SCAN single point (8 atoms, 5×5×5 k-mesh): 5 s on 4 vCPUs (AMD EPYC).", "Our DFT code, HSE06 single point (8 atoms, 5×5×5 k-mesh): 16 s on 16 vCPUs (AMD EPYC).", "Our DFT code, r²SCAN single point with band energies (8 atoms, 6×6×6 k-mesh, bands at 4 k-points): 7 s on 4 vCPUs (AMD EPYC).", "Our DFT code, r²SCAN DFPT Γ-point phonons, permittivity and Born charges with their ground state (8 atoms, 128 k-points, further k-points of its own for the field's response): 21 s on 16 vCPUs (AMD EPYC).", "pydefect, finite-size charge corrections, 41 runs: 2 to 5 s each on 4 vCPUs (AMD EPYC), summing to 92 s.", "Its runs, timed or not, include those on the perfect crystal, and the semilocal search for the defect's structures."]}}